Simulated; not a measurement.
{"formula": "MgS", "space_group": "F-43m", "property": "effective masses", "method": {"name": "r²SCAN without spin–orbit coupling or phonons, as the bare bands' conductivity masses, averaged over each edge's carriers at 300 K", "program": "The DFT code and BoltzTraP2 26.3.1", "known_error": "In our tests against HSE06 with spin–orbit coupling, r²SCAN's mean masses were 8% off for the electrons of 12 semiconductors and 13% off for the holes of nine, which were mostly too light."}, "notes": ["The distance to the next band is the least at one k-point, among the states within 0.1 eV of the edge.", "Spin–orbit coupling splits a degenerate valence top, and in our tests on nine cubic crystals made the holes' density-of-states mass 1.8 times lighter.", "The remaining notes are on the crystal's structure and ground state.", "The gap in r²SCAN is typically 20 to 30% too narrow, by our tests."], "values": {"electron_mass_mₑ": 0.29, "electron_density_of_states_mass_mₑ": 0.28, "effective_density_of_conduction_states_at_300_K_per_cm3": 3.7e+18, "conduction_bottom_at": "Γ", "distance_to_the_next_conduction_band_eV": 4.28, "hole_mass_mₑ": 1.6, "hole_density_of_states_mass_mₑ": 6.2, "effective_density_of_valence_states_at_300_K_per_cm3": 3.9e+20, "valence_top_at": "Γ", "distance_to_the_next_valence_band_eV": 0.0}, "structure": {"cell": {"a": 5.663}, "sites": [["Mg", "4a", 0, 0, 0], ["S", "4c", 0.25, 0.25, 0.25]], "relaxed_in": "r²SCAN", "starting_structure": "a calculated one from the Open Quantum Materials Database"}, "ground_state": {"method": "r²SCAN", "program": "dft", "energy_above_hull_meV_per_atom": 31, "magnetic_order": "none"}, "notes_on_the_results": {"notes": ["Three bands meet at the valence top.", "The remaining notes are on the crystal's structure and ground state.", "The crystal lies 31 meV per atom above another structure of this formula, a measured one (COD 9008672) in space group Fm-3m."]}, "run_times": {"this_property": ["r²SCAN single point with band energies, 6 runs (2 atoms, 6×6×6 k-mesh): from 2 s (bands at 47 k-points) to 4 s (bands at 320 k-points) on 4 vCPUs, summing to 18 s.", "BoltzTraP2, band interpolation and Boltzmann transport (2 atoms, 4 bands, 466 irreducible k-points): 38 s on 4 vCPUs (Intel Xeon).", "Together these used 3.7 vCPU-minutes."]}}